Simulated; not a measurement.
{"material": "monolayer HfS₂ on Tl(0001)", "family": "contacts to monolayer semiconductors", "design": {"channel": "HfS2", "contact": "Tl", "face": null}, "system": "monolayer HfS₂ on Tl(0001)", "channel": "HfS₂", "contact": "Tl", "contact_structure": "hcp", "contact_face": "(0001)", "method": "One unstrained sheet on a slab of the contact, relaxed in r²SCAN+rVV10 by our DFT code, with 0.1 eV of Gaussian smearing, from a structure that the learned potential PET-MAD had chosen and relaxed. The Fermi level and the electrostatic potential are from r²SCAN+rVV10 single points in our DFT code. The work of separation is from r²SCAN+rVV10 single points on the whole and its two parts, in our DFT code. The free sheet's HSE06 band edges, from our DFT code, with corrections for spin–orbit coupling and the k-mesh from r²SCAN+rVV10 in VASP 6.6.1 (our patched build), are placed by the electrostatic potential at the sheet's innermost atoms. The values are the cells' weighted mean. The sheet can shift the work function even of this contact's underside, so that is taken from a single point on each bare slab, with the contact's atoms left in place, in r²SCAN+rVV10 in our DFT code. The change in the vacuum level is counted from that bare underside too, so it includes any change that the sheet makes by moving the contact's top atoms.", "check_against_measurements": {"summary": "Against published spectra of 18 monolayers on clean conductors (such as those of Bruix et al.), hole barriers were 0.20 eV off (root mean square, and 0.64 at worst), and the change from one channel to another 0.13 eV off, while three monolayer transistors' electron barriers (Xing et al. and Liu et al.) were 0.16 to 0.63 eV under the calculated ones. The change from one contact to another is much less sure: in those spectra it was 0.23 eV off, no better than predicting no change (0.20), and in devices, mostly of thicker flakes that were calculated as one sheet, it was 0.34 eV off against 0.42, a gain that rests on one laboratory's series, with only 5 of 14 large calculated changes measured at half their size or more. One more measured contact gave no result, as its relaxation didn't settle. A later comparison, with one spectrum each of MoSSe, WSSe, PtTe₂, phosphorene, arsenene and PbI₂ (such as that of Sakano et al.), was worse: their hole barriers were 0.38 eV off (0.73 for phosphorene), and a change of channel 0.41 eV, against 0.73 for predicting none. Beyond those, only the dichalcogenides of Mo and W, PtSe₂, InSe and GaSe were compared. The other properties, the metallic compounds and most of the other contacts weren't.", "properties": {"electron barrier": {"bar": "missed, with an error of 0.23 eV in a change of contact in spectra, against 0.20 for predicting no change, though it met the bar in devices and, over all the spectra, for a change of channel", "least_change_taken_as_resolved": "0.45 eV"}, "hole barrier": {"bar": "missed, with an error of 0.23 eV in a change of contact in spectra, against 0.20 for predicting no change, though it met the bar in devices and, over all the spectra, for a change of channel", "least_change_taken_as_resolved": "0.45 eV"}}, "failed": {"a barrier's change between two contacts, against spectra": "an error in a change of 0.23 eV, against a bar of 0.40 and 0.20 for predicting no change, though it beat that against devices"}}, "limits": "This is an ideal, clean and static contact to an undoped sheet, unlike a metal that is evaporated straight onto one. The free sheet's edges are moved rigidly, which leaves out the contact's screening of the gap and the mixing of their states. Barriers read from transistors can be far lower. Only pure Fe, Co and Ni have spin, and no charge density wave is looked for, though a contact's free top layer can relax into one. A thin slab's work function and the change in its vacuum level swing with its thickness, and the sheet can settle differently on each slab. Here the two slabs' changes are 0.20 eV apart (5.5% of the work function).", "definitions": "The electron barrier is the sheet's conduction edge less the Fermi level, and the hole barrier the Fermi level less its valence edge. The spacing is between the two facing planes of atoms. The work of separation parts the two without letting either relax.", "free_sheet": {"structure": "1T", "lattice_A": [3.633, 3.633], "ionisation_energy_eV": 6.946, "electron_affinity_eV": 4.893}, "values": {"electron_barrier_eV": null, "hole_barrier_eV": null, "work_function_of_slab_underside_eV": 3.563, "vacuum_level_change_on_adding_sheet_eV": 1.48, "rigid_work_of_separation_J_per_m2": 0.553, "spacing_between_outer_planes_A": 2.939}, "cells": [{"contact_thickness": "4 planes", "contact_strains": [-0.0049, -0.0049], "area_A2": 137.18, "weight": 0.5, "values": {"electron_barrier_eV": null, "hole_barrier_eV": null, "work_function_of_slab_underside_eV": 3.479, "vacuum_level_change_on_adding_sheet_eV": 1.579, "rigid_work_of_separation_J_per_m2": 0.547, "spacing_between_outer_planes_A": 2.965}, "largest_force_eV_per_A": 0.016, "structure_from_learned_potential": {"cell_A": [[0.0, 12.586, 0.0], [-10.9, -6.293, 0.0], [0.0, 0.0, 28.364]], "symbols": ["Hf", "S", "S", "Hf", "S", "S", "Hf", "S", "S", "Hf", "S", "S", "Hf", "S", "S", "Hf", "S", "S", "Hf", "S", "S", "Hf", "S", "S", "Hf", "S", "S", "Hf", "S", "S", "Hf", "S", "S", "Hf", "S", "S", "Tl", "Tl", "Tl", "Tl", "Tl", "Tl", "Tl", "Tl", "Tl", "Tl", "Tl", "Tl", "Tl", "Tl", "Tl", "Tl", "Tl", "Tl", "Tl", "Tl", "Tl", "Tl", "Tl", "Tl", "Tl", "Tl", "Tl", "Tl", "Tl", "Tl", "Tl", "Tl", "Tl", "Tl", "Tl", "Tl", "Tl", "Tl", "Tl", "Tl", "Tl", "Tl", "Tl", "Tl", "Tl", "Tl", "Tl", "Tl", "Tl", "Tl", "Tl", "Tl"], "positions_A": [[-10.435, -3.573, 19.931], [-10.433, -1.468, 21.34], [-8.628, -2.53, 18.445], [-6.803, -3.574, 19.911], [-6.812, -1.479, 21.337], [-4.984, -2.524, 18.447], [-8.62, -0.426, 19.903], [-8.622, 1.668, 21.329], [-6.795, 0.615, 18.443], [-10.436, 2.72, 19.903], [-10.426, 4.807, 21.344], [-8.616, 3.771, 18.437], [-4.988, -0.428, 19.925], [-4.997, 1.668, 21.352], [-3.164, 0.622, 18.477], [-6.803, 2.719, 19.911], [-6.801, 4.814, 21.338], [-4.979, 3.76, 18.459], [-8.617, 5.865, 19.917], [-8.612, 7.96, 21.344], [-6.802, 6.912, 18.443], [-1.352, -0.428, 19.94], [-1.349, 1.67, 21.364], [0.459, 0.624, 18.466], [-3.17, 2.721, 19.944], [-3.168, 4.829, 21.349], [-1.36, 3.76, 18.468], [-4.986, 5.867, 19.917], [-4.988, 7.965, 21.337], [-3.172, 6.915, 18.445], [-1.353, 5.867, 19.913], [-1.349, 7.967, 21.334], [0.458, 6.913, 18.434], [-3.169, 9.014, 19.916], [-3.175, 11.103, 21.352], [-1.353, 10.071, 18.451], [-0.038, -0.002, 15.415], [-0.876, 3.374, 15.394], [-3.382, 0.966, 15.402], [-5.897, -1.452, 15.442], [-8.419, -3.886, 15.433], [-1.716, 6.768, 15.456], [-4.224, 4.34, 15.409], [-6.736, 1.92, 15.444], [-9.272, -0.506, 15.47], [-2.551, 10.162, 15.422], [-5.065, 7.729, 15.456], [-7.58, 5.311, 15.465], [-10.095, 2.901, 15.478], [-1.956, -0.484, 12.538], [-2.795, 2.904, 12.538], [-5.31, 0.484, 12.538], [-7.825, -1.936, 12.538], [-10.341, -4.357, 12.538], [-3.633, 6.293, 12.538], [-6.149, 3.873, 12.538], [-8.664, 1.452, 12.538], [-0.28, 5.325, 12.538], [-4.472, 9.682, 12.538], [-6.987, 7.261, 12.538], [-9.502, 4.841, 12.538], [-1.118, 8.713, 12.538], [0.0, 0.0, 9.802], [-0.838, 3.388, 9.802], [-3.354, 0.968, 9.802], [-5.869, -1.452, 9.802], [-8.384, -3.873, 9.802], [-1.677, 6.777, 9.802], [-4.192, 4.357, 9.802], [-6.708, 1.936, 9.802], [-9.223, -0.484, 9.802], [-2.515, 10.166, 9.802], [-5.031, 7.745, 9.802], [-7.546, 5.325, 9.802], [-10.061, 2.904, 9.802], [-1.956, -0.484, 7.0], [-2.795, 2.904, 7.0], [-5.31, 0.484, 7.0], [-7.825, -1.936, 7.0], [-10.341, -4.357, 7.0], [-3.633, 6.293, 7.0], [-6.149, 3.873, 7.0], [-8.664, 1.452, 7.0], [-0.28, 5.325, 7.0], [-4.472, 9.682, 7.0], [-6.987, 7.261, 7.0], [-9.502, 4.841, 7.0], [-1.118, 8.713, 7.0]]}, "structure_after_dft": {"cell_A": [[0.0, 12.586, 0.0], [-10.9, -6.293, 0.0], [0.0, 0.0, 28.364]], "symbols": ["Hf", "S", "S", "Hf", "S", "S", "Hf", "S", "S", "Hf", "S", "S", "Hf", "S", "S", "Hf", "S", "S", "Hf", "S", "S", "Hf", "S", "S", "Hf", "S", "S", "Hf", "S", "S", "Hf", "S", "S", "Hf", "S", "S", "Tl", "Tl", "Tl", "Tl", "Tl", "Tl", "Tl", "Tl", "Tl", "Tl", "Tl", "Tl", "Tl", "Tl", "Tl", "Tl", "Tl", "Tl", "Tl", "Tl", "Tl", "Tl", "Tl", "Tl", "Tl", "Tl", "Tl", "Tl", "Tl", "Tl", "Tl", "Tl", "Tl", "Tl", "Tl", "Tl", "Tl", "Tl", "Tl", "Tl", "Tl", "Tl", "Tl", "Tl", "Tl", "Tl", "Tl", "Tl", "Tl", "Tl", "Tl", "Tl"], "positions_A": [[-10.435, -3.568, 19.834], [-10.433, -1.467, 21.246], [-8.627, -2.526, 18.337], [-6.802, -3.571, 19.812], [-6.808, -1.479, 21.239], [-4.982, -2.521, 18.336], [-8.62, -0.423, 19.811], [-8.62, 1.67, 21.238], [-6.798, 0.616, 18.337], [-10.431, 2.72, 19.809], [-10.425, 4.811, 21.246], [-8.612, 3.769, 18.33], [-4.985, -0.428, 19.828], [-4.994, 1.669, 21.253], [-3.163, 0.623, 18.369], [-6.804, 2.716, 19.817], [-6.8, 4.816, 21.239], [-4.979, 3.761, 18.35], [-8.617, 5.865, 19.817], [-8.61, 7.962, 21.242], [-6.8, 6.914, 18.331], [-1.347, -0.427, 19.84], [-1.348, 1.672, 21.262], [0.463, 0.627, 18.357], [-3.17, 2.72, 19.844], [-3.17, 4.828, 21.249], [-1.358, 3.766, 18.361], [-4.986, 5.865, 19.817], [-4.986, 7.966, 21.234], [-3.169, 6.918, 18.335], [-1.351, 5.87, 19.82], [-1.349, 7.969, 21.239], [0.46, 6.917, 18.328], [-3.163, 9.014, 19.816], [-3.171, 11.104, 21.25], [-1.348, 10.073, 18.342], [-0.02, -0.005, 15.357], [-0.843, 3.37, 15.346], [-3.365, 0.972, 15.34], [-5.874, -1.45, 15.383], [-8.389, -3.884, 15.377], [-1.688, 6.759, 15.389], [-4.194, 4.36, 15.361], [-6.71, 1.952, 15.39], [-9.22, -0.501, 15.407], [-2.541, 10.164, 15.371], [-5.038, 7.744, 15.393], [-7.557, 5.336, 15.386], [-10.084, 2.903, 15.413], [-1.956, -0.484, 12.576], [-2.795, 2.904, 12.576], [-5.31, 0.484, 12.576], [-7.825, -1.936, 12.576], [-10.341, -4.357, 12.576], [-3.633, 6.293, 12.576], [-6.149, 3.873, 12.576], [-8.664, 1.452, 12.576], [-0.28, 5.325, 12.576], [-4.472, 9.682, 12.576], [-6.987, 7.261, 12.576], [-9.502, 4.841, 12.576], [-1.118, 8.713, 12.576], [0.0, 0.0, 9.918], [-0.838, 3.388, 9.918], [-3.354, 0.968, 9.918], [-5.869, -1.452, 9.918], [-8.384, -3.873, 9.918], [-1.677, 6.777, 9.918], [-4.192, 4.357, 9.918], [-6.708, 1.936, 9.918], [-9.223, -0.484, 9.918], [-2.515, 10.166, 9.918], [-5.031, 7.745, 9.918], [-7.546, 5.325, 9.918], [-10.061, 2.904, 9.918], [-1.956, -0.484, 7.189], [-2.795, 2.904, 7.189], [-5.31, 0.484, 7.189], [-7.825, -1.936, 7.189], [-10.341, -4.357, 7.189], [-3.633, 6.293, 7.189], [-6.149, 3.873, 7.189], [-8.664, 1.452, 7.189], [-0.28, 5.325, 7.189], [-4.472, 9.682, 7.189], [-6.987, 7.261, 7.189], [-9.502, 4.841, 7.189], [-1.118, 8.713, 7.189]]}}, {"contact_thickness": "5 planes", "contact_strains": [-0.0049, -0.0049], "area_A2": 137.18, "weight": 0.5, "values": {"electron_barrier_eV": null, "hole_barrier_eV": null, "work_function_of_slab_underside_eV": 3.646, "vacuum_level_change_on_adding_sheet_eV": 1.382, "rigid_work_of_separation_J_per_m2": 0.56, "spacing_between_outer_planes_A": 2.913}, "largest_force_eV_per_A": 0.009, "structure_from_learned_potential": {"cell_A": [[0.0, 12.586, 0.0], [-10.9, -6.293, 0.0], [0.0, 0.0, 31.186]], "symbols": ["Hf", "S", "S", "Hf", "S", "S", "Hf", "S", "S", "Hf", "S", "S", "Hf", "S", "S", "Hf", "S", "S", "Hf", "S", "S", "Hf", "S", "S", "Hf", "S", "S", "Hf", "S", "S", "Hf", "S", "S", "Hf", "S", "S", "Tl", "Tl", "Tl", "Tl", "Tl", "Tl", "Tl", "Tl", "Tl", "Tl", "Tl", "Tl", "Tl", "Tl", "Tl", "Tl", "Tl", "Tl", "Tl", "Tl", "Tl", "Tl", "Tl", "Tl", "Tl", "Tl", "Tl", "Tl", "Tl", "Tl", "Tl", "Tl", "Tl", "Tl", "Tl", "Tl", "Tl", "Tl", "Tl", "Tl", "Tl", "Tl", "Tl", "Tl", "Tl", "Tl", "Tl", "Tl", "Tl", "Tl", "Tl", "Tl", "Tl", "Tl", "Tl", "Tl", "Tl", "Tl", "Tl", "Tl", "Tl", "Tl", "Tl", "Tl", "Tl"], "positions_A": [[-10.436, -3.573, 22.753], [-10.434, -1.468, 24.163], [-8.627, -2.53, 21.268], [-6.803, -3.573, 22.735], [-6.813, -1.478, 24.16], [-4.985, -2.523, 21.272], [-8.621, -0.426, 22.726], [-8.622, 1.668, 24.152], [-6.795, 0.617, 21.267], [-10.436, 2.72, 22.726], [-10.427, 4.808, 24.167], [-8.616, 3.772, 21.261], [-4.988, -0.428, 22.749], [-4.997, 1.669, 24.175], [-3.165, 0.624, 21.299], [-6.803, 2.72, 22.735], [-6.801, 4.814, 24.163], [-4.979, 3.762, 21.282], [-8.617, 5.866, 22.741], [-8.613, 7.961, 24.168], [-6.802, 6.912, 21.267], [-1.352, -0.427, 22.762], [-1.349, 1.671, 24.186], [0.459, 0.624, 21.289], [-3.17, 2.722, 22.767], [-3.168, 4.829, 24.173], [-1.359, 3.76, 21.29], [-4.986, 5.868, 22.742], [-4.988, 7.966, 24.162], [-3.173, 6.916, 21.27], [-1.353, 5.868, 22.737], [-1.349, 7.968, 24.157], [0.458, 6.913, 21.257], [-3.17, 9.014, 22.74], [-3.175, 11.105, 24.175], [-1.355, 10.071, 21.274], [-0.035, -0.008, 18.248], [-0.882, 3.366, 18.226], [-3.382, 0.951, 18.237], [-5.896, -1.466, 18.273], [-8.42, -3.892, 18.263], [-1.724, 6.755, 18.287], [-4.234, 4.322, 18.239], [-6.742, 1.903, 18.273], [-9.276, -0.517, 18.304], [-2.548, 10.15, 18.251], [-5.068, 7.717, 18.292], [-7.584, 5.3, 18.296], [-10.099, 2.89, 18.314], [-1.956, -0.484, 15.366], [-2.795, 2.904, 15.366], [-5.31, 0.484, 15.366], [-7.825, -1.936, 15.366], [-10.341, -4.357, 15.366], [-3.633, 6.293, 15.366], [-6.149, 3.873, 15.366], [-8.664, 1.452, 15.366], [-0.28, 5.325, 15.366], [-4.472, 9.682, 15.366], [-6.987, 7.261, 15.366], [-9.502, 4.841, 15.366], [-1.118, 8.713, 15.366], [0.0, 0.0, 12.591], [-0.838, 3.388, 12.591], [-3.354, 0.968, 12.591], [-5.869, -1.452, 12.591], [-8.384, -3.873, 12.591], [-1.677, 6.777, 12.591], [-4.192, 4.357, 12.591], [-6.708, 1.936, 12.591], [-9.223, -0.484, 12.591], [-2.515, 10.166, 12.591], [-5.031, 7.745, 12.591], [-7.546, 5.325, 12.591], [-10.061, 2.904, 12.591], [-1.956, -0.484, 9.824], [-2.795, 2.904, 9.824], [-5.31, 0.484, 9.824], [-7.825, -1.936, 9.824], [-10.341, -4.357, 9.824], [-3.633, 6.293, 9.824], [-6.149, 3.873, 9.824], [-8.664, 1.452, 9.824], [-0.28, 5.325, 9.824], [-4.472, 9.682, 9.824], [-6.987, 7.261, 9.824], [-9.502, 4.841, 9.824], [-1.118, 8.713, 9.824], [0.0, 0.0, 7.0], [-0.838, 3.388, 7.0], [-3.354, 0.968, 7.0], [-5.869, -1.452, 7.0], [-8.384, -3.873, 7.0], [-1.677, 6.777, 7.0], [-4.192, 4.357, 7.0], [-6.708, 1.936, 7.0], [-9.223, -0.484, 7.0], [-2.515, 10.166, 7.0], [-5.031, 7.745, 7.0], [-7.546, 5.325, 7.0], [-10.061, 2.904, 7.0]]}, "structure_after_dft": {"cell_A": [[0.0, 12.586, 0.0], [-10.9, -6.293, 0.0], [0.0, 0.0, 31.186]], "symbols": ["Hf", "S", "S", "Hf", "S", "S", "Hf", "S", "S", "Hf", "S", "S", "Hf", "S", "S", "Hf", "S", "S", "Hf", "S", "S", "Hf", "S", "S", "Hf", "S", "S", "Hf", "S", "S", "Hf", "S", "S", "Hf", "S", "S", "Tl", "Tl", "Tl", "Tl", "Tl", "Tl", "Tl", "Tl", "Tl", "Tl", "Tl", "Tl", "Tl", "Tl", "Tl", "Tl", "Tl", "Tl", "Tl", "Tl", "Tl", "Tl", "Tl", "Tl", "Tl", "Tl", "Tl", "Tl", "Tl", "Tl", "Tl", "Tl", "Tl", "Tl", "Tl", "Tl", "Tl", "Tl", "Tl", "Tl", "Tl", "Tl", "Tl", "Tl", "Tl", "Tl", "Tl", "Tl", "Tl", "Tl", "Tl", "Tl", "Tl", "Tl", "Tl", "Tl", "Tl", "Tl", "Tl", "Tl", "Tl", "Tl", "Tl", "Tl", "Tl"], "positions_A": [[-10.434, -3.566, 22.581], [-10.431, -1.464, 23.99], [-8.625, -2.526, 21.08], [-6.801, -3.569, 22.563], [-6.808, -1.475, 23.985], [-4.983, -2.521, 21.081], [-8.619, -0.42, 22.555], [-8.62, 1.672, 23.982], [-6.797, 0.617, 21.078], [-10.43, 2.72, 22.553], [-10.424, 4.812, 23.99], [-8.609, 3.772, 21.07], [-4.986, -0.425, 22.575], [-4.994, 1.671, 23.997], [-3.163, 0.625, 21.111], [-6.805, 2.718, 22.562], [-6.8, 4.817, 23.985], [-4.977, 3.764, 21.092], [-8.617, 5.866, 22.565], [-8.61, 7.964, 23.988], [-6.798, 6.916, 21.075], [-1.346, -0.427, 22.586], [-1.347, 1.674, 24.006], [0.465, 0.629, 21.099], [-3.169, 2.722, 22.591], [-3.168, 4.83, 23.995], [-1.357, 3.768, 21.103], [-4.985, 5.866, 22.567], [-4.984, 7.968, 23.982], [-3.169, 6.92, 21.078], [-1.348, 5.872, 22.566], [-1.346, 7.971, 23.984], [0.46, 6.919, 21.067], [-3.162, 9.014, 22.565], [-3.17, 11.106, 23.995], [-1.348, 10.075, 21.083], [-0.02, -0.007, 18.143], [-0.831, 3.372, 18.137], [-3.358, 0.977, 18.129], [-5.862, -1.45, 18.175], [-8.385, -3.883, 18.171], [-1.684, 6.757, 18.19], [-4.186, 4.361, 18.151], [-6.701, 1.956, 18.182], [-9.208, -0.496, 18.203], [-2.539, 10.162, 18.161], [-5.038, 7.74, 18.188], [-7.556, 5.336, 18.192], [-10.082, 2.902, 18.213], [-1.956, -0.484, 15.368], [-2.795, 2.904, 15.368], [-5.31, 0.484, 15.368], [-7.825, -1.936, 15.368], [-10.341, -4.357, 15.368], [-3.633, 6.293, 15.368], [-6.149, 3.873, 15.368], [-8.664, 1.452, 15.368], [-0.28, 5.325, 15.368], [-4.472, 9.682, 15.368], [-6.987, 7.261, 15.368], [-9.502, 4.841, 15.368], [-1.118, 8.713, 15.368], [0.0, 0.0, 12.692], [-0.838, 3.388, 12.692], [-3.354, 0.968, 12.692], [-5.869, -1.452, 12.692], [-8.384, -3.873, 12.692], [-1.677, 6.777, 12.692], [-4.192, 4.357, 12.692], [-6.708, 1.936, 12.692], [-9.223, -0.484, 12.692], [-2.515, 10.166, 12.692], [-5.031, 7.745, 12.692], [-7.546, 5.325, 12.692], [-10.061, 2.904, 12.692], [-1.956, -0.484, 10.031], [-2.795, 2.904, 10.031], [-5.31, 0.484, 10.031], [-7.825, -1.936, 10.031], [-10.341, -4.357, 10.031], [-3.633, 6.293, 10.031], [-6.149, 3.873, 10.031], [-8.664, 1.452, 10.031], [-0.28, 5.325, 10.031], [-4.472, 9.682, 10.031], [-6.987, 7.261, 10.031], [-9.502, 4.841, 10.031], [-1.118, 8.713, 10.031], [0.0, 0.0, 7.29], [-0.838, 3.388, 7.29], [-3.354, 0.968, 7.29], [-5.869, -1.452, 7.29], [-8.384, -3.873, 7.29], [-1.677, 6.777, 7.29], [-4.192, 4.357, 7.29], [-6.708, 1.936, 7.29], [-9.223, -0.484, 7.29], [-2.515, 10.166, 7.29], [-5.031, 7.745, 7.29], [-7.546, 5.325, 7.29], [-10.061, 2.904, 7.29]]}}], "notes_on_the_results": {"why_null": "Values of electron_barrier_eV and hole_barrier_eV that aren't known to be sound are left out."}, "run_times": ["starting structure from the learned potential PET-MAD, 2 runs (88 to 101 atoms): 30 to 35 s each on 16 vCPUs (AMD EPYC).", "r²SCAN+rVV10 relaxation in our DFT code (88 atoms): 542 s on 16 vCPUs (AMD EPYC).", "r²SCAN+rVV10 single point in our DFT code, 2 runs (88 to 101 atoms): 175 to 276 s each on 60 vCPUs (Intel Xeon).", "r²SCAN+rVV10 single points on the whole and its two parts in our DFT code (88 atoms): 306 s on 16 vCPUs (AMD EPYC).", "r²SCAN+rVV10 relaxation in our DFT code (101 atoms): 1,011 s on 60 vCPUs (Intel Xeon).", "r²SCAN+rVV10 single points on the whole and its two parts in our DFT code (101 atoms): 126 s on 60 vCPUs (AMD EPYC).", "single point in r²SCAN+rVV10, in our DFT code, 2 runs (52 to 65 atoms): 119 to 202 s each on 16 vCPUs (AMD EPYC, Intel Xeon)."]}